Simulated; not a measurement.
{"formula": "LaPO4", "space_group": "P2_1/c", "property": "an insulator's quasiparticle gap, as photoemission measures it", "method": {"name": "G₀W₀, starting from the crystal as relaxed in r²SCAN", "program": "dft", "settings": {"start": "HSE06"}, "as_run": ["G₀W₀ from HSE06, by the DFT code, on the structure that r²SCAN relaxed in the DFT code, with the screening's full dependence on frequency and without spin–orbit coupling or phonons. G₀W₀'s gap includes the effect of the self-energy's off-diagonal terms."], "by_quantity": ["band gap, least direct gap: G₀W₀ from HSE06"], "in_general": "One step of many-body perturbation theory corrects a starting functional's band edges for screened exchange and correlation. Excitons, phonons and spin–orbit coupling, which usually lower absorption edges, are left out. Started from r²SCAN it averaged 0.1 eV above 24 simple solids' measured gaps, and started from HSE06 0.3, scattering by 0.2. Those tests extrapolated the basis, where this calculation takes the DFT code's correction for it, and their errors needn't hold where compact d or f levels form a band edge. None of these tests had the self-energy's off-diagonal terms. The DFT code calculates the quasiparticle levels. Our own scripts extrapolate them in k-points, apply the DFT code's correction for the incomplete basis and the effect of its off-diagonal terms, interpolate the corrections onto the crystal's denser bands, and for heavy atoms may estimate spin–orbit coupling from its effect in r²SCAN."}, "caution": "Some of these results are doubtful; see the notes after them.", "values": {"band_gap_by_G₀W₀_from_HSE06_in_eV": 9.24, "least_direct_gap_by_G₀W₀_from_HSE06_in_eV": 9.35, "excess_of_the_least_direct_gap_over_the_band_gap_by_G₀W₀_from_HSE06_in_eV": 0.11}, "structure": {"cell": {"a": 6.511, "b": 7.098, "c": 8.299, "beta": 126.42}, "sites": [["La", "4e", 0.1818, 0.16, 0.2826], ["P", "4e", 0.3078, 0.6637, 0.1953], ["O", "4e", 0.1172, 0.6694, 0.6194], ["O", "4e", 0.1959, 0.5078, 0.2507], ["O", "4e", 0.3292, 0.6074, 0.0264], ["O", "4e", 0.4187, 0.215, 0.1291]], "relaxed_in": "r²SCAN", "starting_structure": "a measured one from the Crystallography Open Database"}, "notes_on_the_results": {"notes": ["G₀W₀ from HSE06, by the DFT code, on the structure that r²SCAN relaxed in the DFT code, with the screening's full dependence on frequency and without spin–orbit coupling or phonons. G₀W₀'s gap includes the effect of the self-energy's off-diagonal terms.", "Band gap by G₀W₀: 9.24 eV, indirect, from the zone-boundary point k = (0.5, 0, 0) to Γ. The least direct gap is 9.35 eV, at Γ. In r²SCAN the conduction-band bottom is at a point near k = (0.32, 0, −0.37), where G₀W₀'s band is too near its own bottom to tell which is lower. Here k is in the reciprocal axes of the conventional cell.", "In HSE06, G₀W₀'s two edge states lie 7.49 eV apart. The quasiparticles' weights Z are 0.81 at the top and 0.85 at the bottom.", "Convergence: 20 k-points, with the screening and the empty bands cut off at 100 eV, give an unconverged 9.40 eV between the two states that form the edges once the basis is corrected, but before the bands mix. Extrapolating the mesh, from 8 and 20 points, changes that by 0.00 eV. The DFT code's own correction for the incomplete basis, taken from two further runs on that finer mesh, one without it and one with it and with the program's own choice of bands and screening cutoff, changes it by +0.16 eV. The self-energy's off-diagonal terms, which let the bands mix, are from one more run on that mesh, with more bands, and change the gap by −0.31 eV. An edge lies between the mesh's points, where the correction is interpolated. The numerical error is about ±0.27 eV, mostly from the basis. That error's share from the basis isn't measured for this crystal, but is taken as 40% of the correction, and at least 0.25 eV. That of the mixing is taken as 1% of the gap.", "HSE06 can mix the empty f levels of La with the d levels, which the off-diagonal terms can undo. The weights Z, the gaps between the same states and any remark on the bands' order are for the states before they mix. The compact f levels of La converge very slowly with the basis in GW, so where they form a band edge, the gap rests on the DFT code's correction for that basis, and may be off by a few tenths of an eV. Spin–orbit coupling narrows r²SCAN's gap by 0.03 eV.", "The self-energy's off-diagonal terms, which G₀W₀ usually leaves out, are included here. They change its band gap by −0.31 eV, and that figure may be off by an amount that isn't measured for this crystal."], "on_the_method": {"caveats": ["HSE06 can mix the empty f levels of La with the d levels, which the off-diagonal terms can undo. The weights Z, the gaps between the same states and any remark on the bands' order are for the states before they mix. The compact f levels of La converge very slowly with the basis in GW, so where they form a band edge, the gap rests on the DFT code's correction for that basis, and may be off by a few tenths of an eV.", "The self-energy's off-diagonal terms, which G₀W₀ usually leaves out, are included here. They change its band gap by −0.31 eV, and that figure may be off by an amount that isn't measured for this crystal.", "An edge lies between the mesh's points, where the correction is interpolated. The numerical error is about ±0.27 eV, mostly from the basis. That error's share from the basis isn't measured for this crystal, but is taken as 40% of the correction, and at least 0.25 eV. That of the mixing is taken as 1% of the gap."], "uncertainty_of_the_calculation": {"band gap": "0.27 eV"}}}, "run_times": {"this_calculation": ["G₀W₀@HSE06 quasiparticle energies with their ground state (24 atoms, 8 k-points, 781 bands, 100 eV screening cutoff): 2.0 h on 4 vCPUs (AMD EPYC).", "G₀W₀@HSE06 quasiparticle energies with their ground state (24 atoms, 20 k-points, 781 bands, 100 eV screening cutoff): 37 min on 16 vCPUs (Intel Xeon).", "G₀W₀@HSE06 quasiparticle energies without the basis correction, with their ground state (24 atoms, 20 k-points, 781 bands, 100 eV screening cutoff): 2.7 min on 16 vCPUs (Intel Xeon).", "G₀W₀@HSE06 quasiparticle energies with the basis correction, with their ground state (24 atoms, 20 k-points, 570 bands, 101 eV screening cutoff): 2.8 min on 16 vCPUs (Intel Xeon).", "G₀W₀@HSE06 quasiparticle energies with the basis correction and off-diagonal terms, with their ground state (24 atoms, 20 k-points, 696 bands, 101 eV screening cutoff): 9.8 min on 16 vCPUs (Intel Xeon).", "r²SCAN single point with band energies, 2 runs (24 atoms, 36 k-points): 12 s (bands at 2 k-points) and 21 s (bands at 8 k-points) on 4 vCPUs (Intel Xeon).", "r²SCAN+SOC single point with band energies (24 atoms, 36 k-points, with a search for the band edges over many further k-points): 16 min on 16 vCPUs (Intel Xeon).", "Together these used 26 vCPU-hours."]}}